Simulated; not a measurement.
{"formula": "Ba3Ir2Si4", "space_group": "C2/m", "property": "Mössbauer parameters", "of": {"nucleus": "193Ir"}, "method": {"name": "r²SCAN", "program": "dft", "known_error": "These runs use's own PAW data, which differ from the ground state's."}, "notes": ["Spin–orbit coupling is left out, which can move the gradients at and beside Ir. In our tests it moved some heavy elements' by next to nothing, and Bi's in Bi₂Se₃ by over half."], "values": {"sites": {"Ir": {"isomer_shift_mm_per_s": 0.68, "quadrupole_splitting_mm_per_s": -5.18, "Vzz_1e21_V_per_m2": -30.9, "asymmetry": 0.73, "Vzz_axis": "along b"}}}, "structure": {"cell": {"a": 12.052, "b": 4.18, "c": 9.06, "beta": 101}, "sites": [["Ba", "2a", 0, 0, 0], ["Ba", "4i", 0.3916, 0, 0.6142], ["Ir", "4i", 0.301, 0, 0.1931], ["Si", "4i", 0.1267, 0, 0.6976], ["Si", "4i", 0.2802, 0, 0.925]], "relaxed_in": "r²SCAN", "starting_structure": "a calculated one from the Alexandria database"}, "ground_state": {"method": "r²SCAN", "program": "dft", "energy_above_hull_meV_per_atom": 82, "magnetic_order": "none"}, "notes_on_the_results": {"notes": ["The parameters are for atoms at rest. Velocities are for the γ ray of 73 keV. The splitting has the sign of eQVzz, for the ground level's tabulated quadrupole moment Q of +751 mb (Stone, IAEA, INDC(NDS)-0833, 2021).", "By Löwdin's projections in the DFT code, Ir's d orbitals hold 8.09 electrons, and dxy + dx²−y² − (dxz + dyz)/2 − dz² is +0.15, with z along the axis of Vzz. These counts move charge from anions to cations, so they compare only between sites with like neighbours, and to about 0.03 electron. A positive imbalance makes Vzz more positive, but uneven p orbitals, which aren't counted, often outweigh it.", "The isomer shift is against Ir metal, from the density at the nucleus by a straight line that is fitted to the measured shifts of 7 sites. So few sites make the known error itself unsure, and five of them are complex ions, which we calculated in salts of our own choice."]}, "run_times": {"this_property": ["r²SCAN single point with electric field gradients (9 atoms, 1,920 k-points): 34 s on 16 vCPUs (Intel Xeon).", "r²SCAN single point with electric field gradients on a coarser k-mesh as a check (9 atoms, 810 k-points): 66 s on 4 vCPUs (Intel Xeon).", "r²SCAN single point (9 atoms, 400 k-points): 11 s on 16 vCPUs (AMD EPYC).", "Together these used 16 vCPU-minutes."]}}